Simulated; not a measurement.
{"formula": "Li2BeSiS4", "space_group": "I-4", "property": "elastic stiffness", "method": {"name": "r²SCAN, from the stresses under strains of about 1% with the atoms relaxed, at 0 K", "program": "dft", "known_error": "In our tests of r²SCAN on semiconductors and insulators without moments, the bulk modulus was typically 6% from the measured one (167 crystals), and the shear modulus 4%, mostly too high (57)."}, "notes": ["The constants are the independent ones, in Voigt's notation, with x along a and y in the plane of a and b.", "The first three moduli are a polycrystal's, as Hill's means of Reuss's and Voigt's bounds, and they give the sound speeds and the Debye temperature. The hydrostatic bulk modulus is a single crystal's, in the limit of zero pressure. The minimum conductivity is Cahill's estimate of what vibrations alone would carry in the same solid fully disordered, at high temperature, and isn't the crystal's.", "An elastically stable crystal can still have unstable vibrations.", "The remaining notes are on the crystal's structure and ground state.", "The gap in r²SCAN is typically 20 to 30% too narrow, by our tests."], "values": {"bulk_modulus_GPa": 54.1, "shear_modulus_GPa": 28.6, "young_modulus_GPa": 72.8, "poisson_ratio": 0.28, "elastically_stable": true, "elastic_constants_GPa": {"C11": 87.2, "C12": 27.9, "C13": 46.5, "C33": 71.2, "C44": 44.4, "C66": 28.7, "C16": -0.6}, "density_g_per_cm3": 2.09, "hydrostatic_bulk_modulus_GPa": 54.1, "bulk_modulus_bounds_GPa": [54.1, 54.1], "shear_modulus_bounds_GPa": [25.3, 31.8], "universal_anisotropy_index": 1.3, "bulk_over_shear_modulus": 1.9, "young_moduli_along_x_y_z_GPa": [56.7, 56.7, 33.6], "linear_compressibilities_along_x_y_z_per_TPa": [6.38, 6.38, 5.71], "longitudinal_sound_speed_km_per_s": 6.64, "transverse_sound_speed_km_per_s": 3.7, "mean_sound_speed_km_per_s": 4.12, "debye_temperature_K": 469, "minimum_lattice_thermal_conductivity_W_per_m_K": 1.1}, "structure": {"cell": {"a": 5.488, "c": 9.454}, "sites": [["Li", "2a", 0, 0, 0], ["Li", "2c", 0, 0.5, 0.25], ["Be", "2b", 0, 0, 0.5], ["Si", "2d", 0, 0.5, 0.75], ["S", "8g", 0.2033, 0.2516, 0.6226]], "relaxed_in": "r²SCAN", "starting_structure": "a calculated one from the Alexandria database"}, "ground_state": {"method": "r²SCAN", "program": "dft", "energy_above_hull_meV_per_atom": 0, "magnetic_order": "none"}, "run_times": {"this_property": ["r²SCAN relaxation in a fixed cell for the elastic constants, 5 runs (8 atoms, 128 k-points): from 6 s (1 step) to 40 s (5 steps) on 4 vCPUs, summing to 2.1 min."]}}